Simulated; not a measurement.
{"formula": "FrEuMo2O8", "space_group": "P-3m1", "property": "magnetic ground state among collinear orders", "method": {"name": "r²SCAN+U (U = 2.7 eV on Mo)", "program": "dft", "known_error": "On oxides and halides with a U in our tests, it told rightly whether a magnet has a net moment or is an antiferromagnet in 158 of 184, missed measured ordered moments by 0.3 μB on average, and gave an order to 10 of 11 that really have none."}, "notes": ["The moments are spins alone, and a site's is that within a sphere whose radius is about 0.4 of its atom's shortest bond.", "The values with spin–orbit coupling rest on a further run, with no atom moved and the spins started along c. All the others leave it out.", "Nearly all the compounds of Fr from which the hull is built are copies of like elements' compounds, so a missing competing phase is likelier than usual.", "r²SCAN puts Eu's filled 4f levels too high, which narrows the gap of a compound of divalent Eu or closes it, and its volume can be 5% too small. It also binds trivalent Eu too weakly, by about 0.6 eV for each Eu atom beyond its usual error, in our test against measurement.", "Beside the open 4f shell of trivalent Ce, Eu or Yb, the gap in r²SCAN+U usually opens at the 4f levels, and was 4 to 8 times too narrow in our tests on five oxides."], "caution": "Some of these results are doubtful; see the notes after them.", "values": {"magnetic_order": "ferromagnetic", "kind_of_order_is_decided_in_this_method": false, "net_moment_μB_per_formula_unit": 6.0, "magnetisation_T": 0.26, "site_moments_μB": {"Eu": 5.91}, "with_spin_orbit": {"sizes_of_spin_moments_μB": {"Eu": 5.88}, "net_spin_moment_μB_per_formula_unit": 5.97}, "without_it_on_the_same_k_points": {"sizes_of_spin_moments_μB": {"Eu": 5.91}, "net_spin_moment_μB_per_formula_unit": 6.0}, "list_of_orders_from_another_structure_or_filling": [{"order": "spins opposed in 2/3 of the Eu–Eu pairs at 6.07 Å and all at 8.47 Å", "energy_meV_per_magnetic_atom": -221}, {"order": "spins opposed in 2/3 of the Eu–Eu pairs at 6.07 Å and none at 8.47 Å", "energy_meV_per_magnetic_atom": -221}, {"order": "parallel spins", "energy_meV_per_magnetic_atom": 0}, {"order": "spins opposed in none of the Eu–Eu pairs at 6.07 Å and all at 8.47 Å", "energy_meV_per_magnetic_atom": 0.0}]}, "structure": {"cell": {"a": 6.07, "c": 8.462}, "sites": [["Fr", "1a", 0, 0, 0], ["Eu", "1b", 0, 0, 0.5], ["Mo", "2d", "1/3", "2/3", 0.2667], ["O", "2d", "1/3", "2/3", 0.0632], ["O", "6i", 0.1728, 0.8272, 0.3341]], "relaxed_in": "r²SCAN+U (U = 2.7 eV on Mo)", "starting_structure": "a guess, made by putting other elements into another crystal's structure, with its cell estimated from like compounds, by learned potentials and a fit to DFT's volumes"}, "ground_state": {"method": "r²SCAN+U", "program": "dft", "energy_above_hull_meV_per_atom": 29}, "notes_on_the_results": {"notes": ["By their coarse meshes of k-points, the list's energies can be several meV off.", "The crystal lies 29 meV per atom above another structure of this formula, one built by analogy with a form of CsEuMo₂O₈, in space group Pccm.", "Its Eu has a moment of about 6 μB, which marks it as trivalent, or nearly so. The real trivalent ion has no moment in its ground state, since its orbital moment, which is left out here, cancels its spin. r²SCAN+U also puts its one empty majority-spin 4f level at or just above the Fermi level, which closes any real gap or makes it far too narrow.", "The magnetic order is undecided, since the lowest states are too close to rank with confidence. One of them has opposed spins and no net moment, and the values are for another.", "This is the lowest state found from four collinear starts. The list's distances and energies, per Eu, are from rougher runs with fewer k-points, on the structure to which parallel spins first relaxed. With the two compared states relaxed and with the full k-points, the best other state lies 0.2 meV per Eu higher. The gap depends on the order: in r²SCAN+U and on the same k-points, another state, with opposed spins and no net moment, has a gap that is 0.07 eV wider. In the list, the states at 0 and 0.0 are metals.", "Parallel spins gain 224 meV per Eu by a distortion that changes the crystal's symmetry, to which an opposed order led, and the comparison allows for that. Much of that gain may come from another filling of the f orbitals, and not from the atoms' moves.", "A distortion to a lower symmetry strains the crystal by up to 1.1% and shifts atoms by up to 0.06 Å, which is averaged out in the structure that is given.", "The list is from before parallel spins gained 224 meV per Eu, so its differences hold much of that gain, and aren't couplings of the spins."]}}